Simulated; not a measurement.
{"formula": "LiAlSiO4·H2O", "space_group": "Pna2_1", "property": "effective masses", "method": {"name": "r²SCAN without spin–orbit coupling or phonons, as the bare bands' conductivity masses, averaged over each edge's carriers at 300 K", "program": "The DFT code and BoltzTraP2 26.3.1", "known_error": "We have no test on bands as narrow as its holes', whose masses depend strongly on the functional, and whose real carriers often hop as small polarons, while in our tests the electrons' masses of 12 semiconductors were 8% off HSE06's."}, "notes": ["A carrier's mass is the harmonic mean over directions.", "The distance to the next band is the least at one k-point, among the states within 0.1 eV of the edge.", "Coordinates of k are in the reciprocal axes of the conventional cell.", "The remaining notes are on the crystal's structure and ground state.", "The gap in r²SCAN is typically 20 to 30% too narrow, by our tests."], "values": {"electron_mass_mₑ": 0.52, "electron_density_of_states_mass_mₑ": 0.52, "effective_density_of_conduction_states_at_300_K_per_cm3": 9.3e+18, "conduction_bottom_at": "Γ", "distance_to_the_next_conduction_band_eV": 1.29, "hole_mass_mₑ": 7.6, "hole_masses_by_direction_mₑ": {"along a": 3.8, "along c": 14, "along b": 16}, "hole_density_of_states_mass_mₑ": 11, "effective_density_of_valence_states_at_300_K_per_cm3": 8.8e+20, "valence_top_at": "zone-boundary point k = (0, 0.5, 0.5)", "distance_to_the_next_valence_band_eV": 0.0}, "structure": {"cell": {"a": 10.466, "b": 8.123, "c": 4.961}, "sites": [["Li", "4a", 0.1908, 0.1859, 0], ["Al", "4a", 0.1548, 0.5853, 0.0062], ["H", "4a", 0.0188, 0.9529, 0.6235], ["H", "4a", 0.0254, 0.8307, 0.3738], ["Si", "4a", 0.1441, 0.3752, 0.5073], ["O", "4a", 0.0234, 0.0816, -0.0418], ["O", "4a", 0.0041, 0.6662, 0.0691], ["O", "4a", 0.1725, 0.399, 0.1866], ["O", "4a", 0.1839, 0.5449, 0.6639], ["O", "4a", 0.2306, 0.2247, 0.6223]], "relaxed_in": "r²SCAN", "starting_structure": "a calculated one from the Materials Project"}, "ground_state": {"method": "r²SCAN", "program": "dft", "energy_above_hull_meV_per_atom": 5, "magnetic_order": "none"}, "notes_on_the_results": {"notes": ["Two bands meet at the valence top."]}, "run_times": {"this_property": ["r²SCAN single point with band energies, 5 runs (40 atoms, 24 k-points): from 16 s (bands at 30 k-points) to 61 s (bands at 320 k-points) on 16 vCPUs (AMD EPYC), summing to 3.5 min.", "r²SCAN single point with band energies, 2 runs (40 atoms, 24 k-points): 18 s (bands at 1 k-point) and 22 s (bands at 6 k-points) on 4 vCPUs (AMD EPYC).", "BoltzTraP2, band interpolation and Boltzmann transport (40 atoms, 6 bands, 430 irreducible k-points): 9 s on 4 vCPUs (Intel Xeon).", "Together these used 60 vCPU-minutes."]}}